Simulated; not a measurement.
{"reaction": "PCl2Br → PCl2 + Br", "what": "Loss of Br from bromodichlorophosphine as a radical, in the gas", "about": "Each species is calculated as one uncharged molecule in vacuum, in its lowest form found, whatever its form in a real solid, liquid or vapour. Molecules are chosen to fill series, and some have never been made.", "series": ["Loss of Br from MCl2Br as a radical, in the gas", "Loss of X from PCl2X as a radical, in the gas", "Loss of Br from PBrZ2 as a radical, in the gas"], "method": {"program": "The DFT code, in Gaussian basis sets, with all electrons and scalar relativity (X2C).", "structures": "Shapes, conformers and spins were searched with the learned potential OrbMol-v2. The lowest few of each spin were then relaxed in PBE0-D3(BJ), which also gave the harmonic vibrations. That used x2c-TZVPPall on C and H, and the energies' basis on other atoms.", "energies": "Single points on those structures, each with a search for lower electronic states, in x2c-TZVPPall (quadruple zeta from K on) with added diffuse functions, and with no counterpoise correction. Open shells are unrestricted, and so is a singlet where that lowers it. Each species has the spin that is lowest in ωB97M-V, which is the main method. ωB97M(2) is a double hybrid.", "CCSD(T)": "On restricted Hartree–Fock orbitals, in x2c-TZVPPall, plus MP2's change on going to x2c-QZVPPall with added diffuse functions. Hf to Hg instead have cc-pwCVTZ-PP and cc-pwCVQZ-PP, with core potentials. The valence is correlated, with any shells just under it, and the rest is frozen. It isn't extrapolated to a complete basis.", "thermal_terms": "An ideal gas at 1 bar, of rigid rotors with PBE0-D3(BJ)'s unscaled harmonic vibrations. The entropy of modes under about 100 cm⁻¹ is damped by Grimme's formula. Only one conformer counts, so entropies and free energies of floppy molecules are rough. All the methods share these terms, and the spin–orbit shift.", "charges_and_bond_orders": "Intrinsic charges and spin populations come from the DFT code's own form of intrinsic atomic orbitals, and bond orders are Wiberg–Mayer indices in similar orbitals.", "spin_orbit_coupling": "Only degenerate radicals' first-order lowering is counted, from their PBE0 orbitals, or for a free atom from the DFT code's built-in PBE atom."}, "check_against_measurements": "On 36 measured main-group bond enthalpies (nearly all to H, halogens or alkyls, and none of them to Ga or In), ωB97M-V is off by a mean of 10 kJ/mol (3.1%), and passes the marks that were set beforehand. Its changes between like molecules are 18% off, and 40 of the 40 clear ones have the right sign. The other methods' mean errors are PBE0-D3(BJ) 4.7% on 39, r²SCAN-D4 5.4% on 39, ωB97M(2) 3.3%, CCSD(T) 3.3% on 38. Cases that the two ωB97M functionals were probably fitted to don't count for those.", "check_of_the_search": "Of 139 random reactions that were searched again, with 2.5 times the effort and other random starts, 0 of 263 species and 2 of 32 saddles came out over 4 kJ/mol lower. The largest fall in a barrier was 41 kJ/mol (13%). The reaction enthalpies moved by a mean of 0.1 kJ/mol (0.04%). That leaves out 1 whose repeat hadn't ended.", "products_less_reactants": {"enthalpy_at_298_K_kJ_per_mol": {"ωB97M-V": 250.0, "PBE0-D3(BJ)": 253.9, "r²SCAN-D4": 254.1, "ωB97M(2)": 256.3, "CCSD(T)": 250.2}, "agreement": "The 5 values agree on its sign. They span 6 kJ/mol, or 3% of ωB97M-V's.", "its_parts_kJ_per_mol": {"ωB97M-V electronic energy": 267.5, "spin–orbit shift": -15.4, "PBE0-D3(BJ) zero-point energy": -4.2, "heating to 298 K": 2.1}, "PBE0-D3(BJ)_entropy_at_298_K_J_per_mol_K": 129, "ωB97M-V_Gibbs_energy_at_1_bar_kJ_per_mol": {"298 K": 211, "500 K": 185, "700 K": 159}, "D3(BJ)_dispersion's_part_of_PBE0's_value_kJ_per_mol": 7.6}, "the_broken_bond_in_PBE0-D3(BJ)": {"ligand": "Br", "distances_Å": {"P–Br": 2.221}, "bond_order": 0.96, "relaxed_force_constant_N_per_m": 199, "ligand's_intrinsic_charge_e": -0.18, "ligand's_Bader_charge_e": -0.34, "electronic_energy_to_part_the_unrelaxed_fragments_kJ_per_mol": 271, "their_relaxation_afterwards_kJ_per_mol": {"the rest": -1, "the ligand": 0}}, "ceilings_on_the_rate": {"method": "A rough ceiling, as no path was searched: the equilibrium constant, times the rate at which the two products would rejoin if every collision of hard spheres 5 Å across did so, and at most kT/h. A barrier to rejoining, a change of spin or the need to line up makes the real rate lower, perhaps by powers of ten. It's the forward rate alone, in the high-pressure limit, so a small molecule at a reactor's pressure can be far slower, and a surface far faster. The rates aren't checked against measurements, and an error of 10 kJ/mol changes one 8-fold at 300 °C. The methods share their entropies, whose error can be tenfold too, and isn't in the spread.", "200 °C": {"log10_of_the_rate_per_s": {"ωB97M-V": -11.1, "PBE0-D3(BJ)": -11.5, "r²SCAN-D4": -11.5, "ωB97M(2)": -11.8, "CCSD(T)": -11.1}, "spread_across_methods_in_powers_of_ten": 0.7, "in_ωB97M-V": {"set_by": "the products' parting", "ΔH_kJ_per_mol": 250, "log10_of_the_prefactor_of_exp(−ΔH/RT)_per_s": 16.5}}, "300 °C": {"log10_of_the_rate_per_s": {"ωB97M-V": -6.3, "PBE0-D3(BJ)": -6.7, "r²SCAN-D4": -6.7, "ωB97M(2)": -6.9, "CCSD(T)": -6.3}, "spread_across_methods_in_powers_of_ten": 0.6, "in_ωB97M-V": {"set_by": "the products' parting", "ΔH_kJ_per_mol": 249, "log10_of_the_prefactor_of_exp(−ΔH/RT)_per_s": 16.4}}, "400 °C": {"log10_of_the_rate_per_s": {"ωB97M-V": -3.0, "PBE0-D3(BJ)": -3.3, "r²SCAN-D4": -3.3, "ωB97M(2)": -3.4, "CCSD(T)": -3.0}, "spread_across_methods_in_powers_of_ten": 0.5, "in_ωB97M-V": {"set_by": "the products' parting", "ΔH_kJ_per_mol": 249, "log10_of_the_prefactor_of_exp(−ΔH/RT)_per_s": 16.4}}}, "species": [{"species": "PCl2Br", "name": "bromodichlorophosphine", "formula": "BrCl2P", "spin": "singlet", "starts_relaxed": {"by the learned potential": 16, "by DFT, until clearly higher": 3}, "in_PBE0-D3(BJ)": {"bonds_to_the_centre": [{"ligand": "Cl", "count": 2, "distances_Å": {"P–Cl": 2.048}, "bond_order": 0.94, "relaxed_force_constant_N_per_m": 245, "ligand's_intrinsic_charge_e": -0.23}, {"ligand": "Br", "count": 1, "distances_Å": {"P–Br": 2.221}, "bond_order": 0.96, "relaxed_force_constant_N_per_m": 199, "ligand's_intrinsic_charge_e": -0.18}], "angles_degrees": {"Br–P–Cl": [101], "Cl–P–Cl": [101]}, "centre's_charge_e": {"intrinsic": 0.64, "Bader": 1.44}, "dipole_moment_D": 0.45, "highest_filled_level_eV": -8.08, "orbital_gap_eV": 6.26, "zero_point_energy_kJ_per_mol": 11.8, "entropy_at_298_K_J_per_mol_K": 333, "strongest_harmonic_infrared_bands_[cm⁻¹,km/mol]": [[231, 1], [409, 76], [508, 207]], "atoms_Å": "P 0.000 0.000 0.000; Cl 1.654 -1.012 -0.657; Cl 0.798 1.859 0.317; Br -0.153 -0.753 2.084"}}, {"species": "PCl2", "name": "phosphorus dichloride", "formula": "Cl2P", "spin": "doublet", "⟨S²⟩_in_ωB97M-V": 0.753, "starts_relaxed": {"by the learned potential": 8, "by DFT, until clearly higher": 3}, "in_PBE0-D3(BJ)": {"bonds_to_the_centre": [{"ligand": "Cl", "count": 2, "distances_Å": {"P–Cl": 2.034}, "bond_order": 1.05, "relaxed_force_constant_N_per_m": 269, "ligand's_intrinsic_charge_e": -0.21}], "angles_degrees": {"Cl–P–Cl": [102]}, "centre's_charge_e": {"intrinsic": 0.42, "Bader": 1.13}, "centre's_intrinsic_spin_population": 0.84, "dipole_moment_D": 0.57, "highest_filled_level_eV": -6.64, "orbital_gap_eV": 3.46, "zero_point_energy_kJ_per_mol": 7.6, "entropy_at_298_K_J_per_mol_K": 287, "strongest_harmonic_infrared_bands_[cm⁻¹,km/mol]": [[207, 1], [524, 145], [534, 38]], "atoms_Å": "P 0.000 0.000 0.000; Cl -0.631 -0.293 1.912; Cl 1.690 -1.129 -0.078"}}, {"species": "Br", "name": "bromine atom", "formula": "Br", "smiles": "[Br]", "spin": "doublet", "⟨S²⟩_in_ωB97M-V": 0.752}], "run_times": ["search over shapes, conformers and spins, with the learned potential OrbMol-v2, 2 runs (3 to 4 atoms): 11 to 14 s each on 4 vCPUs (AMD EPYC).", "PBE0-D3(BJ) relaxations and vibrations, in the DFT code, 3 runs (1 to 4 atoms): 7 to 177 s each on 4 vCPUs (AMD EPYC, Intel Xeon).", "single points in four functionals, with PBE0's charges and bond orders, in the DFT code, 3 runs (1 to 4 atoms): 11 to 59 s each on 4 vCPUs (AMD EPYC, Intel Xeon).", "CCSD(T) in a triple-zeta basis, and MP2 in a quadruple-zeta one, in the DFT code (4 atoms): 19 s on 8 vCPUs (AMD EPYC).", "CCSD(T) in a triple-zeta basis, and MP2 in a quadruple-zeta one, in the DFT code, 2 runs (1 to 3 atoms): 4 to 9 s each on 4 vCPUs (AMD EPYC).", "PBE0-D3(BJ) single points of the two unrelaxed fragments, in the DFT code (3 atoms): 5 s on 4 vCPUs (AMD EPYC)."]}